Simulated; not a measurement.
{"formula": "Ag5SbS4", "space_group": "Cmc2_1", "property": "relaxed structure and ground state", "method": {"name": "r²SCAN+D3", "program": "dft", "in_general": "The crystal is relaxed with density functional theory in a plane-wave PAW code, using r²SCAN+D3, with spin. That is r²SCAN, a meta-GGA functional, with the D3(BJ) correction for dispersion forces. DFT starts from a learned potential's guess (PET-MAD or PET-OMat) where that lies near the starting structure, and from the starting structure too where the guess goes far. A few collinear magnetic orders are tried wherever a moment survives, and the relaxation keeps the starting symmetry unless such an order lowers it. All this is at 0 K, for perfectly ordered crystals, without zero-point energy, spin–orbit coupling or a Hubbard U. D3 adds an attraction between pairs of atoms, whose strength goes by their elements and their numbers of neighbours. It is used with Becke–Johnson damping and without its three-body term. D4 has one, but its pair terms differ too, since they depend on charges and have other fitted numbers. In the binding between layers, chains or molecules, that difference outweighed the triples in about half of 38 crystals that we compared. For some elements the pairs' strength can change abruptly with the number of neighbours, which put steps of up to 75 meV per atom in the energies of their measured crystals as we scaled the cells. Such steps turned up with Cr, Mn, Fe, Co, Ni, Ge, Mo, Tc, Ru, Pd, In, Sn, W, Re, Tl and Pb, though seldom with some of them."}, "values": {"volume_Å3_per_atom": 20.48, "density_g_per_cm3": 6.4, "formation_energy_eV_per_atom": -0.175, "band_gap_eV": 1.06, "least_direct_gap_eV": 1.06, "magnetic_order": "none"}, "structure": {"cell": {"a": 7.772, "b": 12.308, "c": 8.564}, "sites": [["Ag", "4a", 0, 0.1471, 0], ["Ag", "8b", 0.1913, 0.0597, 0.3308], ["Ag", "8b", 0.1827, 0.3752, 0.1483], ["Sb", "4a", 0, 0.3279, 0.5627], ["S", "4a", 0, 0.0313, 0.6341], ["S", "4a", 0, 0.4856, 0.9563], ["S", "8b", 0.2314, 0.265, 0.3911]], "relaxed_in": "r²SCAN+D3", "starting_structure": "a measured one from the Crystallography Open Database", "before_relaxation": {"space_group": "Cmc2_1", "cell": {"a": 7.833, "b": 12.458, "c": 8.527}, "sites": [["Ag", "4a", 0, 0.1451, 0], ["Ag", "8b", 0.1861, 0.0648, 0.3393], ["Ag", "8b", 0.1856, 0.3769, 0.1554], ["Sb", "4a", 0, 0.3309, 0.5687], ["S", "4a", 0, 0.0276, 0.6461], ["S", "4a", 0, 0.4858, 0.964], ["S", "8b", 0.2294, 0.267, 0.4008]]}}, "measured": ["Measured at an unlisted temperature: a = 7.833 Å, b = 12.458 Å and c = 8.527 Å (Leitl et al., Mineralogical Magazine, 2009; COD 9013429). The relaxed volume is 1.6% smaller. In the measured cell, the relaxed fractional coordinates put every atom within 0.08 Å of its measured place."], "notes_on_the_results": {"notes": ["Relaxed Ag₅SbS₄: space group Cmc2_1, 20 atoms in the primitive cell, 20.48 Å³ per atom, 6.40 g/cm³", "Neighbours: Ag1 has 3 S (1 at 2.48 and 2 at 2.53 Å) [AgS₃ trigonal plane]. Ag2 has 4 S (3 at 2.51 to 2.69 and 1 at 3.01 Å) and 3 Ag (1 at 2.93, 1 at 2.97 and 1 at 3.00 Å) [AgS₄, with angles of 90 to 135°]. Ag3 has 4 S at 2.51 to 2.88 Å and 3 Ag (1 at 2.84, 1 at 2.93 and 1 at 3.00 Å) [AgS₄, with angles of 87 to 154°]. Sb has 3 S (2 at 2.45 and 1 at 2.47 Å) [SbS₃ trigonal pyramid]. S1 has 7 Ag at 2.48 to 3.01 Å. S2 and S3 have 1 Sb at 2.45 to 2.47 Å and 4 Ag at 2.51 to 2.88 Å. The shortest Ag–Sb distance is 3.59 Å.", "Formation energy: −0.175 eV per atom, from fcc Ag (space group Fm-3m), rhombohedral Sb (space group R-3m) and orthorhombic S₈ (space group Fddd).", "Magnetism: no moments survive from a start with parallel spins.", "Band gap (r²SCAN+D3): 1.06 eV, direct, at Γ."]}, "run_times": {"this_calculation": ["r²SCAN+D3 single point, 2 runs (20 atoms): 48 s (3×3×3 k-mesh, spin-polarised) and 60 s (90 k-points) on 4 vCPUs (Intel Xeon).", "r²SCAN+D3 relaxation (20 atoms, 3×3×3 k-mesh, 9 steps): 17 s on 16 vCPUs (AMD EPYC).", "r²SCAN+D3 single point with band energies (20 atoms, 36 k-points, bands at 54 k-points): 27 s on 16 vCPUs (Intel Xeon).", "r²SCAN+D3 single point with band energies, 2 runs (20 atoms, 36 k-points): 45 s (bands at 7 k-points) and 49 s (bands at 16 k-points) on 4 vCPUs (Intel Xeon).", "s-dftd3, D3 dispersion energies at several volumes (20 atoms): 1 s on 4 vCPUs (AMD EPYC).", "Together these used 25 vCPU-minutes."]}}